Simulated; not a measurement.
{"formula": "Mg14FeCrO16", "space_group": "Pmmm", "property": "electronic permittivity and Born charges", "method": {"name": "HSE06 perturbation theory, with the ions held, on the structure from r²SCAN+U (U = 2.5 eV on Fe and 1 eV on Cr), in its magnetic order", "program": "dft", "known_error": "In our tests of HSE06 on 15 magnetic insulators, beside four in which it gave no value or didn't finish, the electronic permittivity was typically 6% from the measured one, and no crystal's mean error was much over 10%, except in two compounds of Eu, whose values were 20 and 51% too high."}, "notes": ["The indices and the reflectance, at normal incidence, hold well below the gap and above the vibrations, and the polarisability is by Clausius and Mossotti's relation. A single permittivity is a mean over directions, and the single index and the reflectance follow from the mean electronic permittivity. The principal indices are listed lowest first, and the birefringence is their spread.", "Tensors have x along a and y in the plane of a and b, and a Born tensor is that of the atom at its site's listed position, with a row for each direction of the field. An element's sites are numbered in the structure's order.", "The structure's stability wasn't tested in HSE06.", "The remaining notes are on the crystal's structure and ground state.", "In our tests on oxides, the gap in r²SCAN with a U missed measured ones by 0.5 eV on average, and was about as often too wide as too narrow.", "r²SCAN+U can choose the wrong magnetic order, or give one to a crystal that really has none."], "caution": "Some of these results are doubtful; see the notes after them.", "values": {"electronic_permittivity": 3.21, "refractive_index": 1.79, "principal_refractive_indices": [1.787, 1.794, 1.798], "birefringence": 0.011, "reflectance_below_the_gap": 0.081, "electronic_polarisability_Å3_per_formula_unit": 30.7, "electronic_permittivity_tensor": [[3.23, 0, 0], [0, 3.22, 0], [0, 0, 3.19]], "born_charges_e": [{"site": "Mg1", "mean": 2.04, "tensor": [[1.98, 0, 0], [0, 1.98, 0], [0, 0, 2.16]]}, {"site": "Mg2", "mean": 2.0, "tensor": [[1.97, 0, 0], [0, 1.97, 0], [0, 0, 2.06]]}, {"site": "Mg3", "mean": 2.04, "tensor": [[2.01, 0, 0], [0, 2.01, 0], [0, 0, 2.09]]}, {"site": "Mg4", "mean": 2.0, "tensor": [[2.03, 0, 0], [0, 2.05, 0], [0, 0, 1.92]]}, {"site": "Mg5", "mean": 2.01, "tensor": [[2.01, 0, 0], [0, 2.0, 0], [0, 0, 2.02]]}, {"site": "Mg6", "mean": 2.02, "tensor": [[2.04, 0, 0], [0, 1.97, 0], [0, 0, 2.05]]}, {"site": "Mg7", "mean": 2.02, "tensor": [[1.98, 0, 0], [0, 2.04, 0.02], [0, 0.01, 2.05]]}, {"site": "Fe", "mean": 2.2, "tensor": [[2.57, 0, 0], [0, 2.09, 0], [0, 0, 1.93]]}, {"site": "Cr", "mean": 2.04, "tensor": [[2.07, 0, 0], [0, 2.22, 0], [0, 0, 1.82]]}, {"site": "O1", "mean": -2.04, "tensor": [[-2.0, 0, 0], [0, -2.0, 0], [0, 0, -2.12]]}, {"site": "O2", "mean": -2.14, "tensor": [[-2.7, 0, 0], [0, -1.91, 0], [0, 0, -1.8]]}, {"site": "O3", "mean": -2.04, "tensor": [[-2.0, 0, 0], [0, -1.97, 0], [0, 0, -2.13]]}, {"site": "O4", "mean": -2.0, "tensor": [[-2.62, 0, 0], [0, -1.69, 0], [0, 0, -1.7]]}, {"site": "O5", "mean": -2.04, "tensor": [[-1.98, 0, 0], [0, -2.0, 0], [0, 0, -2.13]]}, {"site": "O6", "mean": -2.03, "tensor": [[-1.79, 0, 0], [0, -2.64, 0], [0, 0, -1.65]]}, {"site": "O7", "mean": -2.04, "tensor": [[-1.97, 0, 0], [0, -1.9, 0], [0, 0, -2.24]]}, {"site": "O8", "mean": -2.05, "tensor": [[-1.95, 0, 0], [0, -1.92, 0], [0, 0, -2.27]]}, {"site": "O9", "mean": -2.0, "tensor": [[-1.99, 0, 0], [0, -2.0, -0.01], [0, -0.01, -2.0]]}]}, "structure": {"cell": {"a": 4.196, "b": 8.417, "c": 8.572}, "sites": [["Mg", "1a", 0, 0, 0], ["Mg", "1e", 0, 0.5, 0], ["Mg", "2o", 0.5, 0.2503, 0], ["Mg", "2p", 0.5, 0.2521, 0.5], ["Mg", "2s", 0.5, 0, 0.2469], ["Mg", "2t", 0.5, 0.5, 0.2457], ["Mg", "4u", 0, 0.2511, 0.2476], ["Fe", "1c", 0, 0, 0.5], ["Cr", "1g", 0, 0.5, 0.5], ["O", "1b", 0.5, 0, 0], ["O", "1d", 0.5, 0, 0.5], ["O", "1f", 0.5, 0.5, 0], ["O", "1h", 0.5, 0.5, 0.5], ["O", "2m", 0, 0.2474, 0], ["O", "2n", 0, 0.2562, 0.5], ["O", "2q", 0, 0, 0.2452], ["O", "2r", 0, 0.5, 0.2346], ["O", "4v", 0.5, 0.2495, 0.2515]], "relaxed_in": "r²SCAN+U (U = 2.5 eV on Fe and 1 eV on Cr)", "starting_structure": "a calculated one from the Materials Project"}, "ground_state": {"method": "r²SCAN+U", "program": "dft", "energy_above_hull_meV_per_atom": 58, "magnetic_order": "antiferromagnetic"}, "notes_on_the_results": {"notes": ["Where the gap without exact exchange is narrow or closed, as it is here, HSE06's electronic permittivity can be far off.", "The remaining notes are on the crystal's structure and ground state.", "The lowest calculated mixture of competing phases rests on the fitted energy of Fe, with which that metal's compounds are usually off by 0.1 eV for each of its atoms, and seldom by over 0.3. Alloys and other metal-rich compounds of Fe are left out in r²SCAN+U, and one of them might lower the mixture."]}, "run_times": {"this_property": ["HSE06 single point, with its SCF unconverged (64 atoms, 3×3×3 k-mesh, spin-polarised): 12 min on 16 vCPUs (Intel Xeon).", "HSE06 single point (64 atoms, 3×3×3 k-mesh, spin-polarised): 3.4 h on 16 vCPUs (Intel Xeon).", "HSE06 DFPT permittivity and Born charges with their ground state (64 atoms, 3×3×3 k-mesh, further k-points of its own for the field's response, spin-polarised): 69 min on 32 vCPUs (Intel Xeon).", "Together these used 95 vCPU-hours."]}}